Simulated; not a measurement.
{"formula": "LiEuSb", "space_group": "Pnma", "property": "Mössbauer parameters", "of": {"nucleus": "121Sb"}, "method": {"name": "r²SCAN+rVV10", "program": "dft", "known_error": "In our tests its isomer shifts missed 16 measured ones by 0.5 mm/s on average, and its quadrupole couplings missed 83 measured ones of various elements, three of them Sb's, by 10% in the median."}, "notes": ["The parameters are for atoms at rest. Velocities are for the γ ray of 37.13 keV. The coupling is eQVzz, for the ground level's tabulated quadrupole moment Q of −543 mb (Stone, IAEA, INDC(NDS)-0833, 2021).", "The hyperfine field rests on the calculated magnetic order, leaves out its orbital and dipolar parts, and isn't given as a value. At Sb in Pd₂MnSb it was 15% too large (Phys. Rev. C 13, OSTI 7362589).", "The isomer shift is against InSb, from the density at the nucleus by a straight line that is fitted to the measured shifts of 16 sites. In our tests that line put InSb itself at +0.47 mm/s, and not at zero. How well it ranks similar crystals hasn't been tested.", "Spin–orbit coupling is left out, which can move the gradients at and beside Eu and Sb. In our tests it moved some heavy elements' by next to nothing, and Bi's in Bi₂Se₃ by over half.", "The gradients are those of the magnetic state, whose order, uneven filling of the orbitals or slight distortion can give a site a gradient or an asymmetry that the structure's symmetry forbids.", "The remaining notes are on the crystal's structure and ground state.", "r²SCAN can make the volume of a compound of divalent Eu 5% too small."], "caution": "The crystal's structure or ground state is in some doubt; see the notes after the results.", "values": {"sites": {"Sb": {"isomer_shift_mm_per_s": 1.78, "quadrupole_coupling_mm_per_s": -2.03, "Vzz_1e21_V_per_m2": 4.64, "asymmetry": 0.52, "Vzz_axis": "at 60° to its shortest bond (to Li)", "contact_hyperfine_field_T": null}}}, "structure": {"cell": {"a": 7.79, "b": 4.749, "c": 8.296}, "sites": [["Li", "4c", 0.164, 0.25, 0.0772], ["Eu", "4c", 0.0034, 0.25, 0.7118], ["Sb", "4c", 0.2737, 0.25, 0.4078]], "relaxed_in": "r²SCAN+rVV10", "starting_structure": "a calculated one from the Materials Project"}, "ground_state": {"method": "r²SCAN+rVV10", "program": "dft", "energy_above_hull_meV_per_atom": 0, "magnetic_order": "ferromagnetic"}, "notes_on_the_results": {"notes": ["At Sb the calculation gives a contact hyperfine field of −20.9 T, counted as positive along the crystal's net spin moment.", "By Löwdin's projections, Sb's valence shell holds 1.48 s and 4.18 p electrons, of which the p orbital along the axis of Vzz holds 1.38 electrons, and the two across it 1.40 each on average. These counts move charge from anions to cations, so they compare only between sites with like neighbours, and to about 0.03 electron. In our tests an imbalance of under 0.2 electron followed the gradient poorly. In a few test crystals an s electron was worth about −19 mm/s of shift, and a p electron +1.", "The remaining notes are on the crystal's structure and ground state.", "r²SCAN puts europium's filled 4f states too high, which often closes a gap, and then makes its magnetic order unreliable. In that functional the crystal's electrons nearly fill whole bands, so the real one may well be a semiconductor.", "Spin–orbit coupling takes the ground state's density of states at the Fermi level from 0.15 to 0.70 per eV per atom. So large a change may come from a sharp peak, and is then unreliable.", "r²SCAN+rVV10 can choose the wrong magnetic order in a metal."]}, "run_times": {"this_property": ["r²SCAN+rVV10 single point with electric field gradients, 2 runs (12 atoms, spin-polarised): 50 s (300 k-points) and 84 s (600 k-points) on 16 vCPUs (AMD EPYC).", "r²SCAN+rVV10 single point (12 atoms, 512 k-points, spin-polarised): 95 s on 16 vCPUs (AMD EPYC).", "Together these used 61 vCPU-minutes."]}}